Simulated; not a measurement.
{"formula": "BiSnF5", "space_group": "C2/c", "property": "electric field gradients and quadrupole couplings", "method": {"name": "r²SCAN", "program": "dft", "known_error": "In our tests on 74 crystals, 83 quadrupole couplings of various elements lay typically 10% from the measured ones, and within 25% four times in five, though small ones can be far off."}, "notes": ["The gradients are for atoms at rest. Vzz is the tensor's principal value of largest size. A coupling is the size of eQVzz/h, for the isotope's tabulated quadrupole moment Q (Stone, IAEA, INDC(NDS)-0833, 2021, and for Bi arXiv:2503.19488). A site's number counts its element's sites in the structure's order. The gradients are calculated with harder PAW data than usual, which can change the gradients at elements other than Bi by about a tenth.", "Spin–orbit coupling is left out, which can move the gradients at and beside Bi and Sn. In our tests it moved some heavy elements' by next to nothing, and Bi's in Bi₂Se₃ by over half.", "The remaining notes are on the crystal's structure and ground state.", "Without spin–orbit coupling, the gap in r²SCAN of a compound of Pb, Bi or Po can be far wider than the real one, as it is in PbTe and Bi₂Te₃.", "With spin–orbit coupling a gap in r²SCAN is usually too narrow, so it needn't be nearer the real one than the gap without."], "caution": "Some of these results are doubtful; see the notes after them.", "values": {"sites": {"Bi": {"Vzz_1e21_V_per_m2": -15.7, "asymmetry": 0.94, "Vzz_axis": "towards a neighbouring F", "isotope": "209Bi", "quadrupole_coupling_size_MHz": 161, "highest_NQR_line_MHz": 24.7}, "Sn": {"Vzz_1e21_V_per_m2": -17.8, "asymmetry": 0.46}, "F1": {"Vzz_1e21_V_per_m2": 8.8, "asymmetry": 0.12}, "F2": {"Vzz_1e21_V_per_m2": 10.3, "asymmetry": 0.21}, "F3": {"Vzz_1e21_V_per_m2": 8.47, "asymmetry": 0.07}}}, "structure": {"cell": {"a": 9.002, "b": 7.538, "c": 8.737, "beta": 109.06}, "sites": [["Bi", "4a", 0, 0, 0], ["Sn", "4e", 0, 0.4839, 0.25], ["F", "4e", 0, 0.9211, 0.25], ["F", "8f", 0.0535, 0.2822, 0.108], ["F", "8f", 0.256, 0.07, 0.5847]], "relaxed_in": "r²SCAN", "starting_structure": "a calculated one from the Alexandria database"}, "ground_state": {"method": "r²SCAN", "program": "dft", "energy_above_hull_meV_per_atom": 92, "magnetic_order": "none"}, "notes_on_the_results": {"notes": ["By Löwdin's projections, Bi's p orbital along the axis of Vzz holds 0.42 electrons, and the two across it 0.40 each on average. These counts move charge from anions to cations, so they compare only between sites with like neighbours, and to about 0.03 electron. In our tests an imbalance of under 0.2 electron followed the gradient poorly.", "Where the asymmetry is near 1, Vzz's sign and axis say little."]}, "run_times": {"this_property": ["r²SCAN single point with electric field gradients (14 atoms, 147 k-points, 800 eV cutoff): 14 s on 16 vCPUs (AMD EPYC).", "r²SCAN single point (14 atoms, 147 k-points): 8 s on 16 vCPUs (AMD EPYC).", "Together these used 5.9 vCPU-minutes."]}}